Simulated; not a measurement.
{"formula": "Zr2Ir6B", "space_group": "Fm-3m", "property": "Bader charges", "method": {"name": "r²SCAN, with Bader's analysis of the density", "program": "our DFT code", "known_error": "In our tests on over 100 crystals, our DFT code's and VASP's mean charges of an element differed by 0.01 e in the median, and by about 0.3 e at most, in perchlorates, where our DFT code's match a calculation with all the electrons."}, "notes": ["A Bader charge is not an oxidation state: in a salt it's usually smaller, and in an alloy it also counts how the atoms share the space.", "Our own script averages the atoms' charges, and gives any maximum of the density on a bond between two like atoms of a non-metal or metalloid to those atoms.", "Electrons between the atoms, as in an electride, count as an atom's unless the density has a maximum there.", "The values leave out spin–orbit coupling."], "structure": {"cell": {"a": 8.072}, "sites": [["Zr", "8c", 0.25, 0.25, 0.25], ["Ir", "24e", 0.258, 0, 0], ["B", "4a", 0, 0, 0]], "relaxed_in": "r²SCAN", "starting_structure": "a calculated one from the Materials Project"}, "values": {"mean_charges_e": {"Zr": 1.91, "Ir": -0.68, "B": 0.23}, "mean_basin_volumes_Å3": {"Zr": 11.4, "Ir": 17.2, "B": 5.1}}, "ground_state": {"method": "r²SCAN", "program": "our DFT code", "energy_above_hull_meV_per_atom": 0, "magnetic_order": "none"}, "run_times": {"this_property": ["Our DFT code, r²SCAN single point with Bader charges (9 atoms, 9×9×9 k-mesh): 10 s on 4 vCPUs (AMD EPYC)."]}}